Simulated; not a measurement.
{"formula": "Ca(PF6)F", "space_group": "P-1", "property": "Seebeck coefficient against doping and temperature", "of": {"carriers": "holes"}, "method": {"name": "Boltzmann equation at a constant relaxation time, on r²SCAN's bands with spin–orbit coupling", "program": "The DFT code and BoltzTraP2 26.3.1", "known_error": "In our only tests with gaps over 1 eV in r²SCAN, on three oxides and TiCoSb, whose gaps reach 2.2 eV, it fell short of all 14 measured coefficients, typically by a third."}, "notes": ["BoltzTraP2 interpolated the bands from 256 k-points that symmetry leaves distinct, and misses further points near the edges by about 1 meV.", "Each mass is that of one parabolic band with as many holes and the same conductivity or Seebeck coefficient.", "While one sign of carrier conducts, the coefficient depends on how the relaxation time changes with energy, and not on its length. The second set of values has scattering in proportion to the density of states, which in doped crystals missed measurements by more, nearly always falling short, and sometimes had the wrong sign.", "Doping only moves the Fermi level in the static crystal's bands, which is crude at 10²¹ per cm³. Phonon drag and polarons are left out, and whether the crystal can be so doped or so heated isn't calculated.", "The remaining notes are on the crystal's structure and ground state.", "The gap of a halide in r²SCAN is typically 25 to 35% too narrow, by our tests."], "caution": "Some of these results are doubtful; see the notes after them.", "structure": {"cell": {"a": 4.449, "b": 7.227, "c": 6.987, "alpha": 75.19, "beta": 85.89, "gamma": 77.79}, "sites": [["Ca", "2i", 0.2188, 0.161, 0.3294], ["P", "2i", 0.3238, 0.3138, 0.8095], ["F", "2i", 0.0755, 0.1964, 0.9332], ["F", "2i", 0.0863, 0.5197, 0.8053], ["F", "2i", 0.1819, 0.3076, 0.6035], ["F", "2i", 0.267, 0.9003, 0.5957], ["F", "2i", 0.4296, 0.5692, 0.3066], ["F", "2i", 0.4404, 0.8918, 0.1903], ["F", "2i", 0.458, 0.3138, 0.0201]], "relaxed_in": "r²SCAN", "starting_structure": "a guess, made by putting other elements into another crystal's structure, and relaxing or resizing it with learned potentials"}, "values": {"net_doping_per_cm3": [1e+18, 1e+19, 1e+20, 1e+21], "seebeck_coefficient_microvolt_per_K": {"300 K": [843, 644, 446, 246], "600 K": [866, 668, 469, 268], "900 K": [888, 689, 491, 291]}, "seebeck_coefficient_with_scattering_by_density_of_states_microvolt_per_K": {"300 K": [852, 654, 455, 253], "600 K": [879, 681, 482, 281], "900 K": [907, 709, 510, 311]}, "seebeck_coefficient_by_axis_microvolt_per_K": {"best conducting": {"300 K": [844, 645, 447, 246], "600 K": [865, 666, 468, 266], "900 K": [885, 687, 488, 288]}, "second": {"300 K": [786, 588, 390, 192], "600 K": [917, 720, 523, 336], "900 K": [967, 770, 571, 372]}, "third": {"300 K": [865, 667, 469, 275], "600 K": [923, 725, 526, 320], "900 K": [953, 755, 557, 360]}}, "conductivity_over_relaxation_time_1e18_per_ohm_m_s": {"300 K": [0.0011, 0.011, 0.11, 1.1], "600 K": [0.001, 0.01, 0.1, 1.0], "900 K": [0.00085, 0.0085, 0.085, 0.83]}, "conductivity_over_relaxation_time_by_axis_1e18_per_ohm_m_s": {"best conducting": {"300 K": [0.0033, 0.033, 0.33, 3.3], "600 K": [0.003, 0.03, 0.3, 3.0], "900 K": [0.0025, 0.025, 0.25, 2.4]}, "second": {"300 K": [5.5e-05, 0.00055, 0.0054, 0.049], "600 K": [4.5e-05, 0.00045, 0.0045, 0.045], "900 K": [5.2e-05, 0.00052, 0.0052, 0.053]}, "third": {"300 K": [2.3e-05, 0.00023, 0.0023, 0.024], "600 K": [3.3e-05, 0.00033, 0.0033, 0.034], "900 K": [3.6e-05, 0.00036, 0.0036, 0.036]}}, "fermi_level_below_the_valence_band_top_eV": {"300 K": [-0.21, -0.15, -0.09, -0.02], "600 K": [-0.44, -0.32, -0.2, -0.08], "900 K": [-0.69, -0.51, -0.33, -0.15]}, "conductivity_mass_in_electron_masses": {"300 K": [25, 25, 25, 25], "600 K": [27, 27, 27, 28], "900 K": [33, 33, 33, 34]}, "seebeck_mass_in_electron_masses": {"300 K": [15, 15, 15, 14], "600 K": [9.0, 9.0, 8.9, 8.5], "900 K": [7.0, 7.1, 7.0, 6.8]}, "highest_power_factor_over_relaxation_time_1e10_W_per_m_K2_s": {"300 K": 6.8, "600 K": 7.3, "900 K": 7.0}, "doping_at_that_power_factor_per_cm3": {"300 K": 1e+21, "600 K": 1e+21, "900 K": 1e+21}, "seebeck_coefficient_at_that_power_factor_microvolt_per_K": {"300 K": 246, "600 K": 268, "900 K": 291}, "gap_of_these_bands_eV": 8.35}, "ground_state": {"method": "r²SCAN", "program": "dft", "energy_above_hull_meV_per_atom": 0, "magnetic_order": "none"}, "notes_on_the_results": {"notes": ["The holes are so heavy that they may hop rather than move in bands, which the calculation assumes.", "The bands have a gap of 8.35 eV, against a gap of 8.35 eV without spin–orbit coupling.", "Within 0.3 eV of their top, the valence bands have maxima at the zone-boundary point k = (0, 0, 0.5) (one valley), at the zone-boundary point k = (0, 0.5, 0.5) (one valley, 0.06 eV lower), at the zone-boundary point k = (0.5, 0, 0.5) (one valley, 0.16 eV lower), at the zone-boundary point k = (0, 0, 0.5) (one valley, 0.19 eV lower) and further off at other points. Here k is in the reciprocal axes of the conventional cell. Valleys with a barrier of under 15 meV between them count as one.", "The values without an axis are for grains of all orientations side by side. In so low a symmetry the axes are the conductivity's principal ones, which are found anew at each doping and temperature. It can conduct under 5% as well along the second and along the third as it does at best, so the coefficient there is of little use.", "The highest power factor is sought among the dopings of 10¹⁷ to 10²¹ per cm³ that give the coefficient the carriers' own sign, and leave the Fermi level within 0.5 eV of the gap. At 300, 600 and 900 K it is still rising at one of those limits."]}, "run_times": {"this_property": ["r²SCAN+SOC single point with band energies, 3 runs (18 atoms, 45 k-points): from 14 s (bands at 7 k-points) to 32 s (bands at 106 k-points) on 16 vCPUs, summing to 73 s.", "BoltzTraP2, band interpolation and Boltzmann transport (18 atoms, 17 bands, 256 irreducible k-points): 8 s on 4 vCPUs (AMD EPYC).", "BoltzTraP2, band interpolation and search for valleys (18 atoms, 17 bands, 256 irreducible k-points): 3 s on 4 vCPUs (AMD EPYC).", "Together these used 20 vCPU-minutes."]}}